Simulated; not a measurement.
{"formula": "HI3O8", "space_group": "P2_1/c", "property": "relaxed structure and formation energy", "method": {"name": "r²SCAN+rVV10", "program": "our DFT code", "known_error": "On molecular and organic crystals with hydrogen in our tests, none with a Hubbard U, it put 14 formation energies 0.1 eV per atom below their measured enthalpies, and made volumes 5% too small, on average. Its competing phases and elements may have used any of our builds. Put on one zero, their energies agreed within 0.13 meV per atom in nine of ten, but about one magnetic run in fifty ended in another state."}, "notes": ["The values with spin–orbit coupling rest on a further run, with no atom moved. All the others leave it out. In our tests on six compounds, our DFT code and VASP differed by 0.01 eV per atom on average in the coupling's effect on the formation energy.", "The hull is built from a list of measured and predicted phases of these elements, in the same method. Most of those were relaxed by a learned potential and then loosely by DFT, which in a few left the potential's cell as it was.", "A label such as I1 counts that element's sites, in the structure's order.", "The gap in r²SCAN+rVV10 is typically 20 to 30% too narrow, by our tests."], "values": {"formation_energy_eV_per_atom": -0.397, "energy_above_hull_meV_per_atom": 0, "cohesive_energy_eV_per_atom": 2.85, "band_gap_eV": 2.87, "gap_is_direct": false, "least_direct_gap_eV": 2.9, "density_g_per_cm3": 5.29, "volume_Å3_per_atom": 13.34, "magnetic_order": "none", "formation_energy_with_spin_orbit_eV_per_atom": -0.381, "band_gap_with_spin_orbit_eV": 2.81, "least_direct_gap_with_spin_orbit_eV": 2.84, "dimensions_of_bonding": 1, "is_polar": false, "nearest_neighbours_Å": {"H–O": 1.0, "I–O": 1.79}, "neighbours": {"H": "1 O at 1.00 Å, facing 1 O at 1.70 Å (O–H···O 174°)", "I1": "3 O (1 at 1.79, 1 at 1.81 and 1 at 1.98 Å) [IO₃ trigonal pyramid]", "I2 and I3": "4 O (3 at 1.81 to 1.96 and 1 at 2.35 to 2.46 Å)", "O1": "1 H at 1.70 Å (bonded to another atom) and 1 I at 1.79 Å", "O2": "2 I at 1.96 and 1.98 Å (125° apart)", "O3 and O8": "2 I (1 at 1.81 and 1 at 2.35 to 2.46 Å) (121 to 138° apart)", "O4, O5 and O6": "1 I at 1.81 Å", "O7": "1 H at 1.00 Å and 1 I at 1.91 Å"}, "lowest_mixture_of_other_formulas": [{"formula": "I2O5", "space_group": "P2_1/c", "share_of_atoms": 0.583, "formation_energy_eV_per_atom": -0.289, "structure_is_from": "the Materials Project"}, {"formula": "HIO3", "space_group": "P2_12_12_1", "share_of_atoms": 0.417, "formation_energy_eV_per_atom": -0.532, "structure_is_from": "the Materials Project"}], "energy_above_that_mixture_meV_per_atom": -6}, "measured": ["Measured at 299 K: a = 7.553 Å, b = 7.696 Å, c = 13.638 Å and β = 123.45° (Fischer, Acta Crystallographica E, 2005; COD 2207686). The relaxed volume is 3.2% smaller. In the measured cell, the relaxed fractional coordinates put every atom but H within 0.06 Å of its measured place, and every H within 0.34 Å. A measured place of H is often rough, above all where it was found with X-rays, which hardly see H and put it too near the atom that it is bonded to.", "Measured: formation enthalpy -385.8 kJ/mol (298 K).", "Measured: formation enthalpy -92.2 kcal/mol (298 K).", "Measured: volume 13.78 Å³/atom (299 K, diffraction)."], "structure": {"cell": {"a": 7.508, "b": 7.574, "c": 13.482, "beta": 123.33}, "sites": [["H", "4e", 0.2206, 0.0474, 0.1331], ["I", "4e", 0.1446, 0.7223, 0.9064], ["I", "4e", 0.2378, 0.2302, 0.8983], ["I", "4e", 0.4389, 0.0519, 0.6902], ["O", "4e", 0.0402, 0.5689, 0.4139], ["O", "4e", 0.0567, 0.7465, 0.7394], ["O", "4e", 0.166, 0.1742, 0.4949], ["O", "4e", 0.2488, 0.1155, 0.7267], ["O", "4e", 0.3078, 0.0592, 0.365], ["O", "4e", 0.3202, 0.6591, 0.1231], ["O", "4e", 0.3724, 0.0476, 0.1564], ["O", "4e", 0.4031, 0.6968, 0.4458]], "relaxed_in": "r²SCAN+rVV10", "before_relaxation": {"source": "a measured one from the Crystallography Open Database", "space_group": "P2_1/c", "cell": {"a": 7.553, "b": 7.696, "c": 13.638, "beta": 123.45}, "sites": [["H", "4e", 0.2482, 0.0347, 0.1213], ["I", "4e", 0.1462, 0.7277, 0.9047], ["I", "4e", 0.2341, 0.2361, 0.8964], ["I", "4e", 0.4358, 0.0472, 0.6916], ["O", "4e", 0.0428, 0.5687, 0.413], ["O", "4e", 0.0574, 0.7451, 0.7407], ["O", "4e", 0.1631, 0.1776, 0.492], ["O", "4e", 0.2479, 0.1143, 0.7253], ["O", "4e", 0.3049, 0.0593, 0.3641], ["O", "4e", 0.3214, 0.6577, 0.1242], ["O", "4e", 0.3742, 0.0454, 0.1579], ["O", "4e", 0.4033, 0.699, 0.4461]]}}, "notes_on_the_results": {"notes": ["DFT reaches this structure both by itself and after a learned potential has taken the relaxation's first steps. No distortion of lower symmetry was looked for, except any that an order of spins or orbitals brings, so the crystal may be unstable against one.", "Through its 3 O, I1 shares corners with 2 I (I–O–I 125 to 138°). Through its 4 O, I2 shares corners with 3 I (I–O–I 121 to 138°). Through its 4 O, I3 shares a corner with 1 I (I–O–I 121°).", "The strongest bonds, judged by their lengths, form chains, and the shortest contact between those is H–O at 1.70 Å. Between atoms other than H it is I–O at 2.50 Å.", "The formation energy is relative to H₂ molecules, solid I₂ and O₂ molecules.", "Another structure of this formula, one from the Materials Project in space group P2_1/c too but with its atoms arranged differently, lies 13 meV per atom above the crystal.", "The relaxed crystal is itself among the listed phases, one from the Materials Project, and the Materials Project or the COD lists a sample in its space group.", "No moments survive from a start with parallel spins.", "The band gap is indirect, from a point near k = (0.04, 0, 0.16) to Γ. At their nearest, the two edges' k-points lie 0.12 Å⁻¹ apart. The least direct gap lies at Γ. Here k is in the reciprocal axes of the conventional cell."]}, "run_times": {"relaxation_and_ground_state": ["The learned potential PET-MAD, first guess at the structure, which DFT may not use (48 atoms): 25 s on 4 vCPUs (AMD EPYC).", "Our DFT code, r²SCAN+rVV10 single point, 3 runs (48 atoms): from 9 s (12 k-points) to 17 s (18 k-points, spin-polarised) on 16 vCPUs (AMD EPYC), summing to 42 s.", "Our DFT code, r²SCAN+rVV10 relaxation, 4 runs (48 atoms): from 16 s (12 k-points, 5 steps) to 35 s (18 k-points, 12 steps) on 16 vCPUs (AMD EPYC), summing to 1.7 min.", "Our DFT code, r²SCAN+rVV10 single point with band energies, 3 runs (48 atoms, 18 k-points): from 14 s (bands at 10 k-points) to 44 s (bands at 67 k-points) on 16 vCPUs (AMD EPYC), summing to 74 s.", "Our DFT code, r²SCAN+rVV10+SOC single point with band energies (48 atoms, 12 k-points, bands at 15 k-points): 47 s on 16 vCPUs (AMD EPYC).", "Together these used 72 vCPU-minutes."]}}